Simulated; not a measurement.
{"formula": "MgSO4·H2O", "space_group": "C2/c", "property": "doping limits", "method": {"name": "r²SCAN supercells of the charged native defects, at one k-point, corrected for their size, and set against HSE06's band edges", "program": "VASP 6.6.1, with our DFT code for the band edges and the permittivity, and pydefect 0.10.1 for the correction", "known_error": "Where two crystals' limits differed by 0.75 eV or more, the one with the lower value had reached the higher measured carrier density in 26 of 26 p-type pairs, mostly against three oxides, and 36 of 47 n-type ones, and in wide gaps the limits can be too hopeful by 0.7 eV or more."}, "notes": ["The limits are from vacancies of Mg, H, S and O; the vacancy of a whole SO₄ ion; interstitial Mg, H, S and O; the antisites O on Mg, O on H, O on S, Mg on O, H on O, S on O, S on Mg, S on H, Mg on S, H on Mg and H on S. Net charges are in brackets, with any spin. With its electrons paired, each is taken at its usual charges, or, if it has none, at growing charges of both signs, up to one that is too great for it, and beyond 4 only as far as its ions' full charges lead. Unpaired electrons are tried where one of those states has a level for them. A listed state needn't be the defect's stable one anywhere in the gap, and at a high charge may include carriers that the host traps beside it. No molecular ion was calculated as an interstitial. The supercell has 90 atoms, and its images lie 10.3 Å apart. There, at one mean-value k-point, away from Γ, VASP relaxed 144 defect structures with PBEsol, and then, with r²SCAN, each defect's best at each charge that it held. A relaxation stops, often at its first step in the second functional, once it is predicted to gain under 4 meV more in the first or 8 meV in the second, and that gain is counted. One that runs out of steps may have up to 50 meV left. The size correction (after Kumagai and Oba) uses a static permittivity of 4.5 to 7.8 by axis.", "A limit is the Fermi level at which the first of these native defects costs nothing, and says nothing of whether a dopant dissolves or is shallow.", "The remaining notes are on the crystal's structure and ground state.", "The gap in r²SCAN is typically 20 to 30% too narrow, by our tests."], "caution": "Some of these results are doubtful; see the notes after them.", "values": {"host_band_gap_eV": 7.67, "p_type_limit_above_valence_band_eV": 1.27, "n_type_limit_below_conduction_band_eV": 3.24, "growth_for_these_limits": "the best for each doping", "are_only_lower_bounds": true}, "structure": {"cell": {"a": 6.783, "b": 7.775, "c": 7.507, "beta": 116.09}, "sites": [["Mg", "4c", 0.25, 0.25, 0], ["H", "8f", 0.0875, 0.0439, 0.7057], ["S", "4e", 0, 0.4113, 0.25], ["O", "4e", 0, 0.8812, 0.25], ["O", "8f", 0.0259, 0.3037, 0.1013], ["O", "8f", 0.1972, 0.477, 0.8466]], "relaxed_in": "r²SCAN", "starting_structure": "a measured one from the Crystallography Open Database"}, "ground_state": {"method": "r²SCAN", "program": "our DFT code", "energy_above_hull_meV_per_atom": 0, "magnetic_order": "none"}, "notes_on_the_results": {"notes": ["Aligned by the mean electrostatic potential, HSE06's valence-band top lies 0.86 eV below r²SCAN's, and its conduction-band bottom 0.39 eV above r²SCAN's, whose gap is 6.43 eV with the supercell's settings. The chemical potentials are bounded by the crystal's competing phases, calculated in our DFT code with r²SCAN at 0 K, and by H₂ and O₂ at 1000 K and 1 bar, with free energies from CODATA and the NIST-JANAF tables. Any lower form of its own formula is ignored.", "p-type limit: 1.27 eV, counted from the valence-band top into the gap. With the Fermi level there, interstitial H (+) costs nothing. This is in the growth that favours p-type doping most, with chemical potentials, counted from the elements at 0 K, of −6.45 eV for Mg, −1.17 eV for H, −1.89 eV for S and −1.10 eV for O, in equilibrium with O₂ gas at 1000 K and 1 bar, solid MgSO₄ from the Materials Project and solid MgS₂O₇ from the Materials Project.", "In that growth, with the Fermi level at the valence-band top, the formation energies, in the order in which the donors would pin it, are −1.27 eV for interstitial H (+), −1.59 eV for the O vacancy (2+), −1.39 eV for interstitial Mg (2+), −0.91 eV for the SO₄ vacancy (2+), −0.16 eV for Mg on O (4+), −0.06 eV for S on H (3+), 0.21 eV for S on H (2+, spin 1/2), 0.58 eV for interstitial S (4+), 0.81 eV for Mg on O (3+, spin 1/2), 0.41 eV for H on O (+), 1.25 eV for interstitial S (3+, spin 1/2), 1.74 eV for S on Mg (4+), 0.94 eV for Mg on O (2+), 2.21 eV for S on O (4+), 1.87 eV for S on Mg (3+, spin 1/2), 2.52 eV for S on O (3+, spin 1/2), 2.08 eV for O on H (2+, spin 1/2), 3.26 eV for O on H (3+), 2.66 eV for S on O (2+), 2.92 eV for the O vacancy (+, spin 1/2), 3.02 eV for O on H (+), 3.39 eV for S on O (+, spin 1/2), 7.46 eV for O on S (2+), 4.34 eV for the SO₄ vacancy (+, spin 1/2), 5.69 eV for interstitial Mg (+, spin 1/2), 6.39 eV for Mg on O (+, spin 1/2), 6.48 eV for O on Mg (+, spin 1/2) and 6.81 eV for O on S (+, spin 1/2). Where a defect costs more at a greater charge, by these energies it never takes that charge with the Fermi level in the gap. For a lower form of S on O (4+) and S on O (6+) there is only a rough estimate from PBEsol, by which each would pin the Fermi level later. Interstitial H (+) has 1 O at 0.99 Å.", "n-type limit: 3.24 eV, counted from the conduction-band bottom into the gap. With the Fermi level there, the H vacancy (−) costs nothing. This is in the growth that favours n-type doping most, with chemical potentials, counted from the elements at 0 K, of −4.35 eV for Mg, −0.71 eV for H, −0.29 eV for S and −2.02 eV for O, in equilibrium with H₂ gas at 1000 K and 1 bar, solid MgSO₄ from the Materials Project and solid Mg₃(SO₄)₂(OH)₂.", "In that growth, with the Fermi level at the conduction-band bottom, the formation energies, in the order in which the acceptors would pin it, are −3.24 eV for the H vacancy (−), −5.40 eV for the Mg vacancy (2−), −8.70 eV for Mg on S (4−), −2.13 eV for H on Mg (−), −5.04 eV for O on H (3−), −3.25 eV for interstitial O (2−), −4.50 eV for Mg on S (3−, spin 1/2), −4.97 eV for O on Mg (4−), −2.38 eV for O on H (2−, spin 1/2), −3.03 eV for O on Mg (3−, spin 1/2), −1.76 eV for S on O (2−), −3.38 eV for O on S (4−), −1.12 eV for O on Mg (2−), −1.00 eV for O on S (3−, spin 1/2), −0.33 eV for interstitial H (−), 0.09 eV for interstitial O (−, spin 1/2), 0.82 eV for S on O (−, spin 1/2), 0.93 eV for O on H (−), 1.11 eV for the Mg vacancy (−, spin 1/2), 4.61 eV for O on S (2−) and 3.26 eV for O on Mg (−, spin 1/2). For the S vacancy (6−), a lower form of O on Mg (3−, spin 1/2), O on S (6−), O on S (8−), O on S (−), O on S (5−), Mg on O (2−), Mg on O (4−), H on S (5−) and S on O (4−) there is only a rough estimate from PBEsol, by which each would pin the Fermi level later. Around the H vacancy (−), its nearest O (at first 0.99 Å away) moves about 0.15 Å outwards.", "HSE06 often falls short in a gap this wide. DD-RSH-CAM, a hybrid whose exact exchange follows the crystal's screening in r²SCAN, puts the band edges 10.8 eV apart, by our DFT code and without spin–orbit coupling. In oxides that is often 0.5 eV or more too wide. With its edges in place of HSE06's, the same defects would give a p-type limit of 3.46 eV and an n-type limit of 4.18 eV. That can't be trusted across so large a difference, but the limits from HSE06 are probably too hopeful.", "Interstitial S (6+), interstitial S (5+), O on Mg (2+), O on S (4+), O on S (3+), S on O (8+), S on O (7+), S on H (5+) and S on H (4+) are left out, since each doesn't hold that charge here, and takes electrons from the valence band or from distant atoms. Whether a defect holds a charge was tested only in PBEsol or r²SCAN, so a state that is left out might be held with the Fermi level between r²SCAN's band edge and HSE06's. A hole or an electron in a wide orbital that is made of a band's own states is taken to move with that band's edge from r²SCAN to HSE06. The formation energies above include that change, which is 0.39 eV for interstitial Mg (+, spin 1/2), 0.86 eV for O on Mg (+, spin 1/2) and 0.86 eV for the Mg vacancy (−, spin 1/2)."]}, "run_times": {"this_property": ["Our DFT code, r²SCAN single point (18 atoms, 63 k-points): 14 s on 4 vCPUs (Intel Xeon).", "Our DFT code, HSE06 single point (18 atoms, 30 k-points): 28 s on 16 vCPUs (Intel Xeon).", "Our DFT code, r²SCAN single point with band energies (18 atoms, 135 k-points, bands at 4 k-points): 21 s on 4 vCPUs (Intel Xeon).", "Our DFT code, r²SCAN DFPT Γ-point phonons, permittivity and Born charges with their ground state (18 atoms, 63 k-points, further k-points of its own for the field's response): 24 s on 16 vCPUs (AMD EPYC).", "pydefect, finite-size charge corrections, 195 runs: 1 to 8 s each on 4 vCPUs, summing to 8.0 min.", "Our DFT code, r²SCAN DFPT permittivity and Born charges with their ground state (18 atoms, 63 k-points, further k-points of its own for the field's response): 8 s on 16 vCPUs (AMD EPYC).", "Our DFT code, RPA@r²SCAN dielectric matrix at one q-point with its ground state (18 atoms, 3 k-points, 742 empty bands, 150 eV screening cutoff): 13 s on 16 vCPUs (Intel Xeon).", "Our DFT code, DD-RSH-CAM single point (18 atoms, 30 k-points): 22 s on 16 vCPUs (Intel Xeon).", "Its runs, timed or not, include those on the perfect crystal, and any on an element, but not those behind its hull of competing phases."]}}